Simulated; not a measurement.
{"formula": "La2MgZrO6", "space_group": "P2_1/c", "property": "phonon spectrum", "method": {"name": "harmonic phonons by finite displacements in r²SCAN", "program": "The DFT code for the forces and phonopy 4.13 for the interpolation, with our own scripts for the force constants and sums", "known_error": "In our tests of r²SCAN on insulators without moments, the highest optical frequency at Γ, without any longitudinal shift, was typically 1.3% from the measured one (91 crystals) and the entropy at 298 K 1.2% (62), with nine in ten within about 6 and 4%, but one soft polar mode was 30% too low."}, "notes": ["The force constants are from frozen waves at 8 distinct wavevectors, on a superlattice that is at least 11 Å across.", "The LO–TO splitting is from Born charges and ε∞ found by perturbation theory with r²SCAN.", "The sums over the modes are given whether or not the crystal survives to each temperature, and leave out anharmonicity and thermal expansion.", "An instability between the calculated wavevectors could be missed, as could a weak one to a uniform strain.", "The Debye temperature is that of a Debye spectrum with the same mean frequency, and can lie far from the usual one, which rests on the sound waves.", "The dispersion's lines are in the reciprocal axes of the conventional cell, and run from Γ up to the wave that doubles the primitive cell. A point with * is interpolated, which is least sure for the lowest branches, and can make a real mode imaginary. At ζ = 0 the longitudinal modes have their shift for that direction.", "Wavevectors q are in the reciprocal axes of the conventional cell.", "The remaining notes are on the crystal's structure and ground state.", "The gap in r²SCAN is typically 20 to 30% too narrow, by our tests."], "structure": {"cell": {"a": 5.671, "b": 5.784, "c": 9.856, "beta": 124.85}, "sites": [["La", "4e", 0.2377, 0.0435, 0.7488], ["Mg", "2a", 0, 0, 0], ["Zr", "2d", 0.5, 0, 0.5], ["O", "4e", 0.1548, 0.2035, 0.4498], ["O", "4e", 0.2432, 0.7061, 0.4471], ["O", "4e", 0.348, 0.0315, 0.2507]], "relaxed_in": "r²SCAN", "starting_structure": "a calculated one from the Alexandria database"}, "values": {"has_imaginary_modes": false, "highest_frequency_cm-1": 680, "optical_frequencies_at_gamma_cm-1": [87, 98, 100, 100, 111, 119, 125, 139, 140, 155, 155, 157, 168, 169, 178, 193, 196, 212, 239, 249, 250, 264, 267, 270, 278, 298, 302, 305, 313, 316, 319, 325, 334, 338, 344, 348, 353, 369, 394, 403, 404, 408, 440, 449, 471, 483, 494, 494, 501, 508, 510, 516, 532, 555, 601, 669, 678], "frequencies_at_zone_boundary_cm-1": {"q = (0, 0, 1/2)": [67, 67, 70, 70, 98, 98, 108, 108, 123, 123, 125, 125, 156, 156, 163, 163, 186, 186, 201, 201, 221, 221, 261, 261, 263, 263, 278, 278, 304, 304, 311, 311, 320, 320, 333, 333, 342, 342, 353, 353, 398, 398, 403, 403, 454, 454, 461, 461, 496, 496, 498, 498, 514, 514, 531, 531, 620, 620, 676, 676], "q = (1/2, 1/2, 1/2)": [68, 68, 79, 79, 87, 87, 100, 100, 104, 104, 147, 147, 165, 165, 180, 180, 198, 198, 206, 206, 238, 238, 243, 243, 250, 250, 280, 280, 288, 288, 304, 304, 324, 324, 329, 329, 338, 338, 366, 366, 383, 383, 396, 396, 455, 455, 461, 461, 506, 506, 510, 510, 512, 512, 562, 562, 606, 606, 668, 668], "q = (0, 1/2, 1/2)": [70, 70, 78, 78, 86, 86, 103, 103, 105, 105, 136, 136, 173, 173, 182, 182, 196, 196, 209, 209, 209, 209, 256, 256, 265, 265, 284, 284, 305, 305, 312, 312, 332, 332, 341, 341, 344, 344, 363, 363, 371, 371, 393, 393, 441, 441, 457, 457, 485, 485, 495, 495, 524, 524, 543, 543, 627, 627, 676, 676], "q = (1/2, 0, 0)": [72, 77, 79, 84, 96, 98, 101, 103, 106, 111, 112, 133, 153, 159, 168, 185, 192, 193, 203, 209, 212, 234, 235, 235, 258, 258, 280, 282, 296, 300, 301, 305, 315, 332, 338, 342, 345, 348, 357, 366, 371, 371, 385, 404, 430, 445, 456, 466, 495, 501, 502, 503, 518, 534, 536, 549, 620, 631, 680, 680], "q = (0, 1/2, 0)": [77, 77, 83, 83, 98, 98, 99, 99, 118, 118, 121, 121, 165, 165, 186, 186, 194, 194, 203, 203, 218, 218, 256, 256, 273, 273, 277, 277, 289, 289, 320, 320, 330, 330, 335, 335, 352, 352, 367, 367, 378, 378, 383, 383, 453, 453, 457, 457, 484, 484, 506, 506, 518, 518, 542, 542, 624, 624, 673, 673], "q = (1/2, 0, 1/2)": [78, 78, 79, 79, 95, 95, 101, 101, 111, 111, 132, 132, 157, 157, 168, 168, 192, 192, 208, 208, 226, 226, 234, 234, 253, 253, 269, 269, 304, 304, 310, 310, 329, 329, 331, 331, 346, 346, 362, 362, 380, 380, 388, 388, 442, 442, 467, 467, 482, 482, 517, 517, 530, 530, 539, 539, 624, 624, 678, 678], "q = (1/2, 1/2, 0)": [80, 80, 86, 86, 90, 90, 94, 94, 105, 105, 131, 131, 185, 185, 190, 190, 197, 197, 208, 208, 213, 213, 230, 230, 265, 265, 282, 282, 288, 288, 301, 301, 322, 322, 333, 333, 364, 364, 369, 369, 374, 374, 385, 385, 451, 451, 459, 459, 490, 490, 513, 513, 533, 533, 546, 546, 612, 612, 670, 670]}, "dispersion_cm-1": {"(ζ, 0, 0)": {"ζ = 0": [0, 0, 0, 87, 98, 100, 100, 111, 119, 125, 140, 141, 155, 157, 168, 169, 178, 193, 196, 197, 212, 239, 249, 254, 267, 270, 274, 290, 298, 302, 305, 313, 319, 319, 330, 334, 343, 348, 353, 369, 394, 403, 404, 408, 439, 449, 471, 483, 489, 494, 494, 501, 509, 510, 516, 555, 601, 644, 669, 678], "ζ = 1/4*": [58, 61, 80, 84, 91, 97, 98, 112, 116, 121, 126, 134, 152, 163, 167, 172, 185, 190, 191, 196, 215, 239, 240, 249, 260, 269, 276, 278, 292, 304, 311, 311, 317, 332, 335, 336, 341, 347, 357, 357, 380, 393, 395, 398, 442, 452, 467, 468, 488, 492, 499, 513, 517, 522, 527, 543, 614, 638, 673, 680], "ζ = 1/2": [72, 77, 79, 84, 96, 98, 101, 103, 106, 111, 112, 133, 153, 159, 168, 185, 192, 193, 203, 209, 212, 234, 235, 235, 258, 258, 280, 282, 296, 300, 301, 305, 315, 332, 338, 342, 345, 348, 357, 366, 371, 371, 385, 404, 430, 445, 456, 466, 495, 501, 502, 503, 518, 534, 536, 549, 620, 631, 680, 680]}, "(0, ζ, 0)": {"ζ = 0": [0, 0, 0, 87, 98, 100, 100, 111, 119, 125, 139, 140, 155, 155, 164, 168, 178, 190, 196, 205, 212, 242, 250, 250, 264, 267, 278, 293, 298, 305, 307, 315, 316, 325, 334, 336, 339, 344, 353, 369, 386, 403, 404, 408, 440, 442, 465, 471, 483, 494, 494, 508, 510, 515, 532, 553, 601, 638, 669, 678], "ζ = 1/4*": [46, 54, 70, 88, 96, 96, 104, 112, 115, 121, 122, 136, 152, 167, 169, 174, 192, 194, 200, 201, 208, 235, 251, 254, 270, 272, 278, 282, 296, 300, 313, 322, 323, 329, 331, 340, 341, 342, 353, 368, 379, 396, 396, 402, 446, 446, 463, 466, 485, 487, 493, 504, 513, 523, 539, 548, 609, 634, 670, 678], "ζ = 1/2": [77, 77, 83, 83, 98, 98, 99, 99, 118, 118, 121, 121, 165, 165, 186, 186, 194, 194, 203, 203, 218, 218, 256, 256, 273, 273, 277, 277, 289, 289, 320, 320, 330, 330, 335, 335, 352, 352, 367, 367, 378, 378, 383, 383, 453, 453, 457, 457, 484, 484, 506, 506, 518, 518, 542, 542, 624, 624, 673, 673]}, "(0, 0, ζ)": {"ζ = 0": [0, 0, 0, 87, 98, 100, 100, 111, 119, 125, 140, 155, 155, 157, 168, 169, 173, 191, 193, 196, 212, 239, 249, 254, 265, 267, 270, 294, 298, 302, 305, 313, 319, 325, 334, 335, 342, 348, 353, 367, 394, 403, 404, 408, 438, 449, 465, 471, 483, 494, 495, 501, 510, 516, 527, 555, 601, 633, 669, 678], "ζ = 1/4*": [37, 39, 61, 84, 88, 99, 107, 108, 115, 121, 136, 145, 155, 158, 162, 170, 177, 193, 197, 197, 211, 239, 248, 254, 263, 271, 271, 288, 300, 302, 307, 315, 321, 325, 328, 335, 341, 347, 352, 360, 395, 403, 403, 406, 447, 450, 460, 469, 489, 495, 500, 502, 504, 516, 527, 546, 608, 630, 672, 678], "ζ = 1/2": [67, 67, 70, 70, 98, 98, 108, 108, 123, 123, 125, 125, 156, 156, 163, 163, 186, 186, 201, 201, 221, 221, 261, 261, 263, 263, 278, 278, 304, 304, 311, 311, 320, 320, 333, 333, 342, 342, 353, 353, 398, 398, 403, 403, 454, 454, 461, 461, 496, 496, 498, 498, 514, 514, 531, 531, 620, 620, 676, 676]}}, "density_of_states": {"bin_width_cm-1": 40, "percent_of_modes": [0, 4, 12, 4, 10, 7, 7, 9, 11, 8, 1, 7, 7, 6, 0, 3, 3, 0]}, "mean_frequency_cm-1": 312, "mean_frequency_by_element_cm-1": {"La": 129, "Mg": 323, "Zr": 238, "O": 383}, "debye_temperature_of_the_mean_frequency_K": 598, "widest_gap_cm-1": 39, "branch_groups": [{"branches": 44, "range_cm-1": [0, 408], "kinetic_energy_percent": {"O": 48, "La": 27, "Mg": 13, "Zr": 12}}, {"branches": 12, "range_cm-1": [430, 562], "kinetic_energy_percent": {"O": 94}}, {"branches": 2, "range_cm-1": [601, 647], "kinetic_energy_percent": {"O": 90}}, {"branches": 2, "range_cm-1": [668, 680], "kinetic_energy_percent": {"O": 98}}], "zero_point_energy_meV_per_atom": 57.9, "vibrational_free_energy_meV_per_atom": {"50 K": 58, "100 K": 56, "200 K": 46, "298 K": 27, "600 K": -67, "1000 K": -249}, "vibrational_entropy_J_per_K_mol_atoms": {"50 K": 1.5, "100 K": 5.6, "200 K": 14.3, "298 K": 21.7, "600 K": 37.2, "1000 K": 49.5}, "isochoric_heat_capacity_J_per_K_mol_atoms": {"50 K": 3.4, "100 K": 8.8, "200 K": 16.6, "298 K": 20.2, "600 K": 23.6, "1000 K": 24.4}, "isochoric_specific_heat_at_298_K_J_per_g_K": 0.413, "mean_on_site_force_constant_N_per_m": {"La": 185, "Mg": 159, "Zr": 384, "O": 159}, "rms_displacement_along_one_axis_at_298_K_Å": {"La": 0.074, "Mg": 0.07, "Zr": 0.061, "O": 0.085}, "rms_displacement_along_one_axis_at_0_K_Å": {"La": 0.034, "Mg": 0.049, "Zr": 0.032, "O": 0.058}, "rms_displacement_by_axis_at_298_K_Å": {"La": {"a": 0.074, "b": 0.075, "c": 0.073}, "Mg": {"a": 0.07, "b": 0.07, "c": 0.069}, "Zr": {"a": 0.061, "b": 0.061, "c": 0.061}, "O": {"a": 0.083, "b": 0.086, "c": 0.085}}}, "ground_state": {"method": "r²SCAN", "program": "dft", "energy_above_hull_meV_per_atom": 4, "magnetic_order": "none"}, "notes_on_the_results": {"notes": ["The optical frequencies at Γ are without the shift of the longitudinal modes, which takes none above the highest.", "The zone's boundary is listed only where a wave doubles the cell. The softest mode there has 66% of its kinetic energy on La, 19% on Zr and 13% on O, and moves the atoms mostly along a."]}, "run_times": {"this_property": ["r²SCAN single point, 37 runs (20 atoms, 32 k-points): 15 to 27 s each on 4 vCPUs (AMD EPYC), summing to 13 min.", "r²SCAN single point, 108 runs (40 atoms, 16 k-points): 11 to 24 s each on 16 vCPUs (AMD EPYC), summing to 25 min.", "r²SCAN DFPT permittivity and Born charges with their ground state (20 atoms, 36 k-points, further k-points of its own for the field's response): 18 s on 16 vCPUs (AMD EPYC).", "phonopy, phonon spectrum and thermal properties from given force constants (20 atoms): 7 s on 4 vCPUs (AMD EPYC).", "phonopy, phonon density of states from given force constants (20 atoms): 4 s on 4 vCPUs (AMD EPYC).", "phonopy, phonon dispersion from given force constants (20 atoms): 2 s on 4 vCPUs (AMD EPYC).", "Together these used 7.8 vCPU-hours."]}}